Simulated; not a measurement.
{"formula": "GeSb2Te4", "space_group": "R-3m", "property": "a calculation that gave no result", "of": {"calculation": "a search for hops corrected by DFT", "settings": {"ion": "Te", "by": "interstitial", "charge": 0, "directions": 1}}, "method": {"name": "a search for hops corrected by DFT, for the crystal as relaxed in r²SCAN+rVV10", "program": "UPET 0.3.1, and the DFT code"}, "notes": ["The remaining notes are on the crystal's structure and ground state.", "Without spin–orbit coupling, a narrow gap in r²SCAN+rVV10 of a compound of Sb, Te, Hg or Tl can be too wide as well as too narrow.", "With spin–orbit coupling a gap in r²SCAN+rVV10 is usually too narrow, so it needn't be nearer the real one than the gap without."], "structure": {"cell": {"a": 4.26, "c": 41.376}, "sites": [["Ge", "3a", 0, 0, 0], ["Sb", "6c", 0, 0, 0.4224], ["Te", "6c", 0, 0, 0.1302], ["Te", "6c", 0, 0, 0.2928]], "relaxed_in": "r²SCAN+rVV10", "starting_structure": "a calculated one from the Alexandria database"}, "ground_state": {"method": "r²SCAN+rVV10", "program": "dft", "energy_above_hull_meV_per_atom": 8, "magnetic_order": "none"}, "notes_on_the_results": {"notes": ["No barrier is given for interstitial Te in a neutral cell, since DFT moves the atoms at the two ends of one hop by over a third of its length in all, so one end may have slid into the other. The search ran in the learned potential PET-MAD, in a supercell of 112 atoms that repeats every 16.9 Å, with the crystal's lattice held. The supercell is neutral, but its interstitial may pass charge to the crystal's bands, and a real one may be charged. As the potential relaxes it, without DFT, the interstitial can rest in several forms. Form A is a pair of Te atoms 2.71 Å apart that share one Te1 site. Form B, which is 0.01 eV higher, is at (0.18, 0.36, 0.19), with 1 Sb at 2.84 Å and 3 Te at 2.87 to 3.15 Å. Form C, which is 0.43 eV higher, is at (0.33, 0.67, 0.17), with 2 Sb at 3.44 Å and 6 Te at 3.05 Å. Form D, which is 0.57 eV higher, is at (0.25, 0.13, 0.17), with 5 Sb at 4.01 to 4.66 Å, 2 Te at 2.68 to 2.80 Å and 4 more Te at 3.39 to 3.78 Å. In r²SCAN+rVV10, with the potential's correction for the cell's size, form B is the lowest, and form A is 0.10 eV higher. Energies are counted from the interstitial's lowest form, and the potential's values, with the same correction for the cell's size, are in brackets. Those, and the lengths of the hops, come from structures that the potential relaxed and DFT didn't. The interstitial's hops calculated in r²SCAN+rVV10 are one from form A to form A, in which 2 atoms move together, by 0.80 and 0.80 Å, with its saddle at 0.12 eV (0.07); one from form B to form A, of 1.19 Å, at 0.28 eV (0.11). The potential's own energies, on structures that it relaxed and DFT didn't, give 0.11 eV. Taken as they stand, DFT's give a path along a, or along a like direction in a separate row at 0.28 eV, which includes +0.11 eV for the cell's size, from structures that the potential relaxed and DFT didn't. That figure fails a check, so it may be far off, and doesn't count as a value. For such a defect a potential can be much farther from DFT than for a simple ion in a salt. In the supercell the potential has 0.10 eV for the saddle that limits its own easiest path, and on the same structures, with no atom moved, a second potential, PET-OMat, has 0.10 eV."]}, "run_times": {"this_calculation": ["The learned potential PET-MAD, relaxations and nudged elastic bands for an interstitial's hops (113 atoms, at least 3 paths, minima and saddles relaxed again with 225 atoms): 2.0 min on 16 vCPUs (Intel Xeon).", "The learned potential PET-MAD, finite-difference Hessian to precondition DFT's steps, 4 runs (113 atoms): 2.4 to 2.5 min each on 4 vCPUs (AMD EPYC), summing to 9.8 min.", "r²SCAN+rVV10 single point, 14 runs (113 atoms, 1 k-point, spin-polarised): 4.8 to 6.7 min each on 16 vCPUs (AMD EPYC), summing to 86 min.", "Together these used 24 vCPU-hours."]}}